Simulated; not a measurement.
{"formula": "SrBiBS4", "space_group": "C2/m", "property": "effective masses", "method": {"name": "r²SCAN+rVV10 without spin–orbit coupling or phonons, as the bare bands' conductivity masses, averaged over each edge's carriers at 300 K", "program": "The DFT code and BoltzTraP2 26.3.1", "known_error": "Without spin–orbit coupling, masses in compounds of Tl, Pb, Bi, Po or At can be far off, and in our tests on two lead chalcogenides were about four times the measured ones or more."}, "notes": ["A carrier's mass is the harmonic mean over directions.", "The distance to the next band is the least at one k-point, among the states within 0.1 eV of the edge.", "Spin–orbit coupling on its heavy atoms can change the masses markedly.", "Coordinates of k are in the reciprocal axes of the conventional cell.", "The remaining notes are on the crystal's structure and ground state.", "Without spin–orbit coupling, the gap in r²SCAN+rVV10 of a compound of Pb, Bi or Po can be far wider than the real one, as it is in PbTe and Bi₂Te₃.", "With spin–orbit coupling a gap in r²SCAN+rVV10 is usually too narrow, so it needn't be nearer the real one than the gap without."], "values": {"electron_mass_mₑ": 0.57, "electron_masses_by_direction_mₑ": {"along b": 0.2, "at 3° from a": 6.5, "at 3° from the normal to the ab plane": 8.8}, "electron_density_of_states_mass_mₑ": 3.2, "effective_density_of_conduction_states_at_300_K_per_cm3": 1.4e+20, "conduction_bottom_at": "near k = (0.58, 0.49, −0.34)", "distance_to_the_next_conduction_band_eV": 0.05, "hole_mass_mₑ": 0.74, "hole_masses_by_direction_mₑ": {"along b": 0.4, "along [10−1]": 0.75, "at 25° from the normal to the ab plane": 5.0}, "hole_density_of_states_mass_mₑ": 1.0, "effective_density_of_valence_states_at_300_K_per_cm3": 2.7e+19, "valence_top_at": "zone-boundary point k = (1, 0, 0)", "distance_to_the_next_valence_band_eV": 0.42}, "structure": {"cell": {"a": 14.269, "b": 6.168, "c": 7.489, "beta": 102.11}, "sites": [["Sr", "4i", 0.1836, 0, 0.1862], ["Bi", "4i", 0.4605, 0, 0.2421], ["B", "4i", 0.1058, 0, 0.6533], ["S", "4i", 0.0343, 0, 0.8241], ["S", "4i", 0.3383, 0, 0.9432], ["S", "8j", 0.1411, 0.2518, 0.5661]], "relaxed_in": "r²SCAN+rVV10", "starting_structure": "a calculated one, made by putting other elements into a structure from the Materials Project or the Crystallography Open Database and relaxing it with the learned potential PET-OMat"}, "ground_state": {"method": "r²SCAN+rVV10", "program": "dft", "energy_above_hull_meV_per_atom": 19, "magnetic_order": "none"}, "run_times": {"this_property": ["r²SCAN+rVV10 single point with band energies, 6 runs (14 atoms, 36 k-points): from 8 s (bands at 57 k-points) to 17 s (bands at 320 k-points) on 16 vCPUs (AMD EPYC), summing to 81 s.", "r²SCAN+rVV10 single point with band energies (14 atoms, 36 k-points, bands at 1 k-point): 11 s on 4 vCPUs (AMD EPYC).", "BoltzTraP2, band interpolation and Boltzmann transport (14 atoms, 4 bands, 711 irreducible k-points): 20 s on 4 vCPUs (AMD EPYC).", "Together these used 24 vCPU-minutes."]}}